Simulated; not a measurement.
{"formula": "Pb2SmAl3O8", "space_group": "Pn-3m", "property": "point defect", "of": {"defect": "Bi on Pb's site"}, "method": {"name": "r²SCAN supercell at one k-point, searched from several starting structures in PBEsol, corrected for its size, and set against HSE06's band edges", "program": "VASP 6.6.1, with our DFT code for the band edges and the permittivity, and pydefect 0.10.1 for the correction"}, "notes": ["Charges from +1 to −1 were calculated, in a supercell of 56 atoms whose images lie 9.5 Å apart. There, at one mean-value k-point, away from Γ, VASP relaxed ten defect structures with PBEsol, and then, with r²SCAN, the best at each charge that the defect held. A relaxation stops, often at its first step in the second functional, once it is predicted to gain under 4 meV more in the first or 8 meV in the second, and that gain is counted. One that runs out of steps may have up to 50 meV left. The size correction (after Kumagai and Oba) uses a static permittivity of 14.6.", "Spin–orbit coupling is left out, and could move a level in the 6p shell of Bi by half an eV or more, though hardly one in its 6s shell.", "The remaining notes are on the crystal's structure and ground state.", "Sm is calculated as trivalent, with its 4f electrons held in the core, so their moment and levels are left out. Its PAW file is pslibrary's, regenerated with an added f projector that was set by agreement with VASP.", "Sm's empty 4f level may really lie below the conduction band, and narrow the gap.", "The gap in r²SCAN is usually too narrow, unless a real 4f level lies inside it.", "With spin–orbit coupling a gap in r²SCAN is usually too narrow, so it needn't be nearer the real one than the gap without.", "The ground state's values with spin–orbit coupling are our DFT code's without it, plus the changes that VASP finds in r²SCAN, since our DFT code can't add it with our PAW files that hold 4f electrons in the core."], "caution": "Some of these results are doubtful; see the notes after them.", "values": {"host_band_gap_eV": 4.07, "stable_charges": [1, 0, -1], "further_charges_may_be_stable": true, "transition_levels": [{"charges": "+1/0", "above_valence_band_eV": 3.19, "below_conduction_band_eV": 0.88}, {"charges": "0/-1", "above_valence_band_eV": 3.34, "below_conduction_band_eV": 0.73}], "formation_energy_with_fermi_level_at_valence_band_top_eV": {"+1": -1.88, "0": 1.31, "-1": 4.66}, "formation_energy_with_fermi_level_in_mid_gap_eV": 0.16, "growth_for_these_energies": {"favours_the_defect": "most", "chemical_potentials_from_elements_at_0_K_eV": {"Bi": 0.0, "Pb": -0.22}, "in_equilibrium_with": ["the phases into which the crystal would decompose, in its place", "elemental Bi", "solid Al₂O₃ from the Materials Project", "solid PbO from the Materials Project", "solid Bi₂Al₄O₉ from the Materials Project"]}, "unpaired_electrons": {"+1": 0, "0": 1, "-1": 0}, "capture_of_a_carrier": {"charge_before": 0, "captures": "hole", "zero_phonon_line_eV": 3.2, "relaxation_energy_eV": 1.51, "mean_phonon_energy_meV": 35, "huang_rhys_factor": 42.8, "classical_barrier_to_nonradiative_capture_eV": 0.47, "emission_peak_if_radiative_eV": 1.68, "emission_width_at_300_K_eV": 0.71}}, "structure": {"origin_choice": 2, "cell": {"a": 9.506}, "sites": [["Pb", "8e", 0.3832, 0.3832, 0.3832], ["Sm", "4b", 0, 0, 0], ["Al", "12f", 0.5, 0.25, 0.75], ["O", "8e", 0.1404, 0.1404, 0.1404], ["O", "24k", 0.0928, 0.0928, 0.7642]], "relaxed_in": "r²SCAN", "starting_structure": "a measured one from the Crystallography Open Database"}, "ground_state": {"method": "r²SCAN", "program": "our DFT code", "energy_above_hull_meV_per_atom": 18, "magnetic_order_without_4f_moments": "none"}, "notes_on_the_results": {"notes": ["The perfect crystal gains by a distortion that a defect or a carrier set off in another calculation, so it is probably unstable at 0 K, and these numbers are for the undistorted form.", "Aligned by the mean electrostatic potential, HSE06's valence-band top lies 0.47 eV below r²SCAN's, and its conduction-band bottom 0.24 eV above r²SCAN's, whose gap is 3.37 eV with the supercell's settings. These values leave out spin–orbit coupling, which narrows the ground state's gap by 0.46 eV. The 4f electrons of Sm are held in the core, so any band edge, level or trapping that they would bring is left out. Unless it is said below, a deep level stays put while those edges move, so its depth changes by that edge's shift.", "At a charge of +1, it has 3 O at 2.14 Å, where Pb had 3 O at 2.33 Å. At a charge of 0, with one unpaired electron and 73% of the atoms' spin on one Bi, it has 2 O at 2.23 Å, where Pb had 3 O at 2.33 Å (of which 1 O is now 2.75 Å away), and lies 0.5 Å off the site. At a charge of −1, it has 4 O at 2.30 to 2.79 Å, where Pb had 3 O at 2.33 Å (of which 1 O is now 3.29 Å away), and lies 0.8 Å off the site.", "These energies put the crystal 18 meV per atom above its competing phases of other formulas, which is within the functional's error, so it is taken as level with them, which narrows the chemical potentials' range or fixes them.", "At a charge of 0 the defect can capture a hole from the valence-band top, which frees 3.20 eV. The atoms then move, by 7.7 amu^½ Å in mass-weighted distance, and give 1.51 eV to phonons, so the emission peaks at 1.68 eV. Of that relaxation, 0.38 eV is the correction for the cell's size, mostly for the ions' polarisation beyond it. The motion and its forces are only those within the cell. By the forces that set off that motion, the phonons' mean energy is 35 meV, and so the Huang–Rhys factor is 43. That makes the band 0.55 eV wide at half its height in the cold, and 0.71 eV at 300 K. The two states' parabolas cross 0.47 eV up, which is the classical barrier to capture without light. Any error in HSE06's gap passes into these energies. Stiff modes rule the phonons' mean energy, so the Huang–Rhys factor is a lower bound. The hole is taken from its band's edge, though by this method it first traps itself in this crystal, by 0.58 eV, which would lower the zero-phonon line by as much. In our tests in GaN, this method's emission peaks were 0.15 to 0.9 eV too low.", "O₂ is taken as no richer than at 1000 K and 1 bar, and all else is at 0 K. With the Fermi level less than 1.88 eV above the valence-band top its energy is below zero, so it would form until it had pushed the Fermi level back.", "The charge 0 is stable by only 0.07 eV, which is within this method's error, so it may not be stable at all. No charge more positive than +1 was calculated, so this Bi was never pentavalent, and a level may be missing low in the gap. Only the nearest neighbours are listed, so longer bonds may be left out. In such a compound of Pb, HSE06's gap may be too wide as well as too narrow, and the levels' depths err with it. The edges' error also passes into the formation energies of charged states, and of those with a shallow or localised carrier.", "The remaining notes are on the crystal's structure and ground state.", "The ground state's band edges weren't searched for again with spin–orbit coupling, so its gap with that may be too wide."], "on_the_method": {"known_error": "Twenty donors' levels were 0.15 eV from measured ones on average, but the seven deeper than 0.1 eV were 0.4 off and the worst 1.4; formation energies were 0.5 eV off for Schottky and Frenkel pairs, nearly all in halides, and a like calculation of neutral oxygen vacancies was 0.8 eV off."}}, "run_times": {"this_property": ["Our DFT code, r²SCAN single point (56 atoms, 3×3×3 k-mesh): 30 s on 4 vCPUs (Intel Xeon).", "Our DFT code, HSE06 single point with band energies (56 atoms, 2×2×2 k-mesh, bands at 1 k-point): 3.1 min on 32 vCPUs (Intel Xeon).", "Our DFT code, r²SCAN single point with band energies (56 atoms, 3×3×3 k-mesh, bands at 4 k-points): 13 s on 16 vCPUs (Intel Xeon).", "Our DFT code, r²SCAN DFPT Γ-point phonons, permittivity and Born charges with their ground state (56 atoms, 3×3×3 k-mesh): 25 min on 16 vCPUs (AMD EPYC).", "pydefect, finite-size charge corrections, 11 runs: 1 to 2 s each on 4 vCPUs (AMD EPYC), summing to 20 s.", "Its runs, timed or not, include those on the perfect crystal, and any on an element, but not those behind its hull of competing phases."]}}